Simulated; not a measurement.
{"formula": "Sc3MgC", "space_group": "Pm-3m", "property": "electric field gradients and quadrupole couplings", "method": {"name": "r²SCAN", "program": "dft", "known_error": "In our tests on 74 crystals, none a known magnet or with a U, 83 quadrupole couplings lay typically 10% from the measured ones, but small ones can be far off, and in four salts with nearly degenerate d orbitals Fe's Mössbauer splittings were mostly 1.6 to 3 times too large."}, "notes": ["The gradients are for atoms at rest. Vzz is the tensor's principal value of largest size. A coupling is the size of eQVzz/h, for the isotope's tabulated quadrupole moment Q (Stone, IAEA, INDC(NDS)-0833, 2021).", "The gradients are those of the magnetic state, whose order, uneven filling of the orbitals or slight distortion can give a site a gradient or an asymmetry that the structure's symmetry forbids. Where it makes a site's atoms differ, the largest is given. An NQR line leaves out the hyperfine field of that order, which would split it."], "caution": "The crystal's structure or ground state is in some doubt; see the notes after the results.", "structure": {"cell": {"a": 4.608}, "sites": [["Sc", "3c", 0, 0.5, 0.5], ["Mg", "1a", 0, 0, 0], ["C", "1b", 0.5, 0.5, 0.5]], "relaxed_in": "r²SCAN", "starting_structure": "a calculated one, made by putting other elements into a structure from the Materials Project or the Crystallography Open Database and relaxing it with the learned potential PET-OMat"}, "values": {"sites": {"Sc": {"Vzz_1e21_V_per_m2": -9.58, "asymmetry": 0.0, "Vzz_axis": "along ⟨100⟩ (towards a neighbouring C)", "isotope": "45Sc", "quadrupole_coupling_size_MHz": 50.9, "highest_NQR_line_MHz": 10.9}, "Mg": {"Vzz_1e21_V_per_m2": 0.0}, "C": {"Vzz_1e21_V_per_m2": 0.0}}}, "ground_state": {"method": "r²SCAN", "program": "dft", "energy_above_hull_meV_per_atom": 0, "magnetic_order": "ferromagnetic"}, "notes_on_the_results": {"notes": ["Among the atoms of Sc, Vzz lies along 3 different directions.", "The remaining notes are on the crystal's structure and ground state.", "DFT often gives a metal weak moments that the real one lacks, so this one's may not be real."]}, "run_times": {"this_property": ["r²SCAN single point with electric field gradients, 2 runs (5 atoms, spin-polarised): 23 s (2,048 k-points) and 44 s (4,394 k-points) on 4 vCPUs (AMD EPYC)."]}}